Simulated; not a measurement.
{"formula": "BaCe2CoS5", "space_group": "I4/mcm", "property": "orbital make-up of the electronic states", "method": {"name": "r²SCAN, with Löwdin's projections of the states", "program": "our DFT code", "known_error": "In our tests on 61 crystals, our DFT code and VASP agreed within 0.05 eV on a centre and 1 point on a share nine times in ten, but another choice of orbitals often changes a share by 10 to 60% of itself, and typically moves a centre by 0.1 eV, or by 0.3 for an early metal's d and 0.7 for a metal's p."}, "notes": ["Our DFT code projects the states on free atoms' orbitals, made orthogonal by Löwdin's method, and our own script averages over energy, so counts and shares are approximate.", "A shell's centre is the mean energy of the middle 80% of its filled states, over all its element's atoms, and its marks are the means around their 10% and 90% points. Its count includes its share of the bonds, so a formally empty shell has one too.", "Energies are from the valence-band top, and states are counted down to −12 eV, or −17 for Ba 5p, Ce 5d and S 3p. A shell may have gaps between its marks, so its centre is a mean and needn't be a level. Weight in a distant band can pull a mark far out, and the centre too.", "The shares of the highest filled and the lowest empty state are means over any states that are degenerate with them. Those within 0.3 eV can differ, since a flatter band nearby can outweigh that state.", "The rest of the states lies in shells that aren't named, such as most elements' outer s, or in no orbital, as between the atoms. Most metals' empty p shells aren't projected on, so their neighbours' counts and shares take in part of that weight.", "The empty d shell of Ba is projected on for the shares, and not for the counts.", "The d shells of Ba and Ce are wide enough to take in part of the neighbours' states, so their weight in the filled states can be too high.", "These states are calculated without spin–orbit coupling, which would split Ba 5p and Ce 4f.", "The remaining notes are on the crystal's structure and ground state.", "r²SCAN leaves the 4f electron of trivalent Ce at the Fermi level, which can make an insulator a metal. A partly filled 4f shell has several states in r²SCAN, and a calculation can end in one that is up to 0.1 eV per atom above the lowest.", "Beside the open 4f shell of trivalent Ce, Eu or Yb, the gap in r²SCAN usually opens at the 4f levels, and was 4 to 8 times too narrow in our tests on five oxides.", "r²SCAN can choose the wrong magnetic order, or give one to a crystal that really has none."], "caution": "The crystal's structure or ground state is in some doubt; see the notes after the results.", "values": {"filled_shells": {"Ba 5p": {"electrons_per_atom": 6.0, "centre_eV": -13.38, "lower_mark_eV": -13.9, "upper_mark_eV": -12.5}, "Ce 5d": {"electrons_per_atom": 1.8, "centre_eV": null, "lower_mark_eV": null, "upper_mark_eV": -1.9}, "Ce 4f": {"electrons_per_atom": 1.2, "centre_eV": -0.33, "lower_mark_eV": -2.5, "upper_mark_eV": 0.0}, "Co 3d": {"electrons_per_atom": 7.4, "centre_eV": -3.08, "lower_mark_eV": -5.1, "upper_mark_eV": -1.0}, "S 3p": {"electrons_per_atom": 4.8, "centre_eV": -3.22, "lower_mark_eV": -4.9, "upper_mark_eV": -1.6}}, "shares_within_0.3_eV_of_the_valence_band_top_percent": {"Ce 4f": 93, "Co 3d": 3, "Ce 5d": 2, "S 3p": 2, "the rest": 1}, "shares_within_0.3_eV_of_the_conduction_band_bottom_percent": {"Co 3d": 55, "Ce 5d": 15, "Ce 4f": 14, "S 3p": 8, "Ba 5d": 3, "the rest": 5}, "shares_of_the_highest_filled_state_percent": {"Ce 4f": 94, "S 3p": 2, "Co 3d": 2, "Ce 5d": 1}, "shares_of_the_lowest_empty_state_percent": {"Co 3d": 49, "Ce 5d": 21, "Ce 4f": 17, "S 3p": 6, "Ba 5d": 1, "the rest": 6}}, "structure": {"cell": {"a": 7.897, "c": 13.536}, "sites": [["Ba", "4a", 0, 0, 0.25], ["Ce", "8h", 0.163, 0.663, 0], ["Co", "4b", 0, 0.5, 0.25], ["S", "4c", 0, 0, 0], ["S", "16l", 0.147, 0.647, 0.3639]], "relaxed_in": "r²SCAN", "starting_structure": "a measured one from the Crystallography Open Database"}, "ground_state": {"method": "r²SCAN", "program": "our DFT code", "energy_above_hull_meV_per_atom": 0, "magnetic_order": "antiferromagnetic", "kind_of_order_is_decided_in_this_method": false}, "notes_on_the_results": {"notes": ["Part of Ce 5d lies far down, among the s bands, which pull its lower mark down to −12.8 eV, and can pull its centre too, which comes out at −4.54 eV, so neither is given as a value.", "The highest energy at which Ba 5p holds most of the states is −13.37 eV, with no empty range between that and the next filled states.", "The remaining notes are on the crystal's structure and ground state.", "The magnetic order is undecided, since the lowest states are too close to rank with confidence.", "In its magnetic order, a distortion shifts atoms by up to 0.02 Å, which is averaged out in the structure that is given."]}, "run_times": {"this_property": ["Our DFT code, r²SCAN single point with density of states, 2 runs (36 atoms, 48 k-points, 196-point k-mesh for the density of states, spin-polarised): 29 min each on 16 vCPUs (AMD EPYC).", "Of these, the runs added for the analysis of the shells (methods run: r²SCAN) used 7.6 vCPU-hours.", "Of these, the runs added for the analysis of the band edges (methods run: r²SCAN) used 7.6 vCPU-hours.", "A calculation may also rest on runs that weren't added for it."]}}